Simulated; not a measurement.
{"formula": "PbSb2Po4", "space_group": "R-3m", "property": "band gap", "method": {"name": "HSE06, without phonons or spin–orbit coupling, but for the values that name the coupling", "program": "dft", "known_error": "In our tests HSE06 closed several narrow gaps, of up to 0.3 eV, and an optical one of 0.75 eV. A zero can also be false where the real crystal has a lower symmetry."}, "notes": ["The calculation keeps the crystal's symmetry, so it could miss a gap that needs orbitals or charges to order, or atoms to pair.", "The remaining notes are on the crystal's structure and ground state.", "Nearly all the compounds of Po from which the hull is built are copies of like elements' compounds, so a missing competing phase is likelier than usual."], "caution": "The crystal's structure or ground state is in some doubt; see the notes after the results.", "structure": {"cell": {"a": 4.476, "c": 42.27}, "sites": [["Pb", "3a", 0, 0, 0], ["Sb", "6c", 0, 0, 0.4281], ["Po", "6c", 0, 0, 0.1354], ["Po", "6c", 0, 0, 0.2857]], "relaxed_in": "r²SCAN+rVV10", "starting_structure": "a guess, made by putting other elements into another crystal's structure, with its cell estimated from like compounds, by learned potentials and a fit to DFT's volumes"}, "values": {"band_gap_eV": 0.0, "band_gap_with_spin_orbit_eV": 0.0}, "ground_state": {"method": "r²SCAN+rVV10", "program": "dft", "energy_above_hull_meV_per_atom": 0, "band_gap_eV": 0.0, "band_gap_with_spin_orbit_eV": 0.0, "magnetic_order": "none"}, "notes_on_the_results": {"notes": ["The bands touch, cross or nearly do, so any gap is under 0.05 eV.", "The band edges aren't followed once the gap has closed, so how far the bands overlap or have crossed is unknown.", "When HSE06 is made self-consistent with spin–orbit coupling, any gap is still under 0.05 eV.", "The remaining notes are on the crystal's structure and ground state.", "The ground state's bands, in r²SCAN+rVV10, touch or overlap only slightly, and that functional can close a real gap.", "Spin–orbit coupling takes the ground state's density of states at the Fermi level from 0.00 to 0.03 per eV per atom."]}, "run_times": {"this_property": ["HSE06 single point with band energies (7 atoms, 100 k-points, bands at 7 k-points): 1.8 min on 16 vCPUs (Intel Xeon).", "HSE06+SOC single point with band energies (7 atoms, 100 k-points, bands at 2 k-points): 3.3 h on 32 vCPUs (Intel Xeon).", "Together these used 106 vCPU-hours."]}}